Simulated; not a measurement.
{"formula": "Al3O3(PO4)", "space_group": "R3m", "property": "Pockels effect", "method": {"name": "r²SCAN perturbation theory for χ⁽²⁾, the Raman tensors, the Born charges and the vibrations at Γ, in a clamped cell at 0 K and at low optical frequency", "program": "The DFT code for χ⁽²⁾, the Raman tensors and the refractive indices for the vibrations, the Born charges and the clamped permittivity for the crystal's structure, with our own scripts for combining those by Veithen, Gonze and Ghosez's formula", "known_error": "In our tests on ten bulk crystals with gaps over 1.5 eV in r²SCAN, a main entry was typically 16% from the measured one and 0.6 to 1.3 times it, but three or four times off against films of AlN and GaN, and other entries were rougher."}, "notes": ["r is in Voigt's notation, with x along a and z along c. Symmetry gives the entries that aren't listed, and all change sign in the inverted crystal.", "Each largest value is over all polarisations of the light and directions of the field. The field's sense, which isn't given, is the one that makes r positive, and its parts' signs follow that.", "A field E changes the refractive index n by −n³rE/2.", "The remaining notes are on the crystal's structure and ground state.", "The gap in r²SCAN is typically 20 to 30% too narrow, by our tests."], "values": {"largest_r_pm_per_V": 1.26, "largest_n3r_pm_per_V": 5.93, "largest_n3r_over_the_permittivity_along_the_field_pm_per_V": 0.84, "of_the_largest_r": {"light_polarised": "at θ = 73° from z and φ = −30° from x", "field": "at θ = 61° from z and φ = −30° from x", "electrons_part_pm_per_V": 0.25, "ions_part_pm_per_V": 1.01, "clamped_permittivity_along_the_field": 7.12, "vibrations_that_give_most": [{"frequency_cm-1": 342, "part_pm_per_V": 0.28, "kinetic_energy": "81% on O and 16% on Al"}, {"frequency_cm-1": 483, "part_pm_per_V": 0.24, "kinetic_energy": "51% on O and 46% on Al"}, {"frequency_cm-1": 190, "part_pm_per_V": 0.21, "kinetic_energy": "81% on O and 11% on Al"}]}, "r_pm_per_V": {"r22": 0.92, "r13": 0.68, "r51": 0.47, "r33": -0.27}, "electrons_parts_pm_per_V": {"r22": 0.24, "r13": 0.07, "r51": 0.07, "r33": -0.41}, "ions_parts_pm_per_V": {"r22": 0.68, "r13": 0.61, "r51": 0.4, "r33": 0.14}, "refractive_indices_for_light_polarised": {"across c": 1.677, "along c": 1.667}}, "structure": {"cell": {"a": 7.701, "c": 6.509}, "sites": [["Al", "9b", 0.1272, 0.8728, 0], ["P", "3a", 0, 0, 0.5832], ["O", "3a", 0, 0, 0.8266], ["O", "9b", 0.2063, 0.7937, 0.7723], ["O", "9b", 0.2245, 0.7755, 0.188]], "relaxed_in": "r²SCAN", "starting_structure": "a calculated one, made by putting other elements into a structure from the Materials Project or the Crystallography Open Database and relaxing it with the learned potential PET-OMat"}, "ground_state": {"method": "r²SCAN", "program": "dft", "energy_above_hull_meV_per_atom": 18, "magnetic_order": "none"}, "notes_on_the_results": {"notes": ["The electrons' response keeps r²SCAN's own gap, which is about 6.3 eV on its k-mesh, though a mesh can miss the band edges. The cell is clamped, as above its acoustic resonances, so the part that a piezoelectric strain adds is left out.", "The product n³r is largest for about the same light and field as r.", "The ratio of n³r to the clamped permittivity along the field is largest for about the same light and field as r.", "The structure was relaxed with older ones. The vibrations and the Born charges have the older ones too."]}, "run_times": {"this_property": ["r²SCAN DFPT Γ-point phonons, permittivity and Born charges with their ground state (11 atoms, 100 k-points, further k-points of its own for the field's response): 18 s on 16 vCPUs (AMD EPYC).", "r²SCAN DFPT Raman tensors and χ⁽²⁾ with their ground state (11 atoms, 4×4×4 k-mesh, further k-points of its own for the field's response): 15 s on 16 vCPUs (Intel Xeon).", "Together these used 8.9 vCPU-minutes."]}}